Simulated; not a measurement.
{"formula": "Nb3Si", "space_group": "I-4", "property": "lattice thermal conductivity", "of": {"temperature_K": 300}, "method": {"name": "the phonons' Boltzmann equation with three-phonon, four-phonon and isotope scattering but none by electrons, and wave-like tunnelling between branches, on forces from r²SCAN", "program": "The DFT code, phono3py 4.13 and FourPhonon 1.3, with our own scripts for the force constants", "known_error": "In our test on six metals, against the lattice's part in published calculations that have the electrons' scattering, three came within 15% and three were about 2 to 4 times too high, and four carbides and nitrides that we checked for their high values were 4 to 9 times too high."}, "notes": ["The conductivity is a mean over directions, for the perfect lattice as it is at 0 K, whether or not that survives to this temperature.", "The force constants were fitted to the forces in 86 randomly displaced supercells, without the long-range forces of Born charges, which need a gap.", "In r²SCAN the crystal has no gap, or one of under 0.1 eV. Heat that electrons carry, which is most of a good metal's, is left out, and so is their scattering of phonons. In our test, InAs, InSb and black phosphorus, whose calculated gaps are under 0.1 eV, came within 13% of their measured conductivities. Cu, TiC and θ-TaN came within 15% of the lattice's part in published calculations that have that scattering, but W was 4 times as high. Al was about 2 to 3.5 times as high as published even without it. TiN, HfN, TaC and NbC, which were checked for their high values, were 4 to 9 times as high as published lattice parts.", "The strongest bonds set the cubic forces' share, which says little of a loosely held atom.", "The carriers' medians are weighted by the heat that each mode carries, and that of the free path needn't be the product of the other two. These medians follow whichever modes still carry the heat, so more scattering can raise them.", "Branches are counted from the lowest at each wavevector.", "The phonons' mesh has 450 wavevectors, and a listed mode's share of the heat is that of all its equivalent wavevectors together. The modes nearest Γ also stand for the longer waves that the mesh misses, so their shares, and those of the lowest frequencies, depend on the mesh.", "Tunnelling between branches is in the conductivity, and is left out of the shares of the heat and of the medians.", "The grains' walls are taken to scatter every phonon. The values by axis within one grain have the bulk crystal's tunnelling.", "An element's sites are numbered in the order in which the structure lists them.", "The heat capacity and the diffusivity too are the vibrations' alone.", "The supercells' electrons are smeared by 0.2 eV, which weakens any anomaly that comes from the Fermi surface.", "Wavevectors q are in the reciprocal axes of the conventional cell."], "caution": "Some of these results are doubtful; see the notes after them.", "values": {"conductivity_W_per_m_K": 6.7, "conductivity_by_axis_W_per_m_K": {"a": 5.7, "b": 5.7, "c": 8.9}, "isotopically_pure_conductivity_W_per_m_K": 6.8, "conductivity_in_100_nm_grains_W_per_m_K": 3.9, "conductivity_by_axis_within_one_100_nm_grain_W_per_m_K": {"a": 3.3, "b": 3.3, "c": 5.1}, "frequency_below_which_heat_is_carried_in_100_nm_grains_cm-1": {"50%": 77, "90%": 152}, "percent_of_heat_by_the_lowest_three_branches_in_100_nm_grains": 56, "lattice_thermal_diffusivity_mm2_per_s": 3.1, "isochoric_heat_capacity_MJ_per_m3_K": 2.2, "heat_carriers": {"median_free_path_nm": 62, "median_speed_km_per_s": 3.0, "median_lifetime_ps": 19, "percent_of_heat_capacity_that_carries_half_the_heat": 0.63}, "frequency_below_which_heat_is_carried_cm-1": {"50%": 58, "90%": 132}, "percent_of_heat_by_frequency_cm-1": {"0 to 20": 4, "20 to 40": 26, "40 to 60": 27, "60 to 80": 11, "80 to 100": 13, "100 to 120": 7, "120 to 140": 5, "140 to 160": 4, "over 160": 4}, "percent_of_heat_by_branch": {"1": 23, "2": 26, "3": 21, "4": 10, "5": 1, "6": 2, "7 to 48": 17}, "modes_that_carry_the_most_heat": [{"branch": 3, "at": "q = (1/5, 0, 1/9)", "equivalent_wavevectors": 8, "frequency_cm-1": 58, "speed_km_per_s": 5.6, "lifetime_ps": 30, "percent_of_heat": 6.2}, {"branch": 3, "at": "q = (0, 0, 1/9)", "equivalent_wavevectors": 2, "frequency_cm-1": 46, "speed_km_per_s": 6.2, "lifetime_ps": 67, "percent_of_heat": 5.3}, {"branch": 3, "at": "q = (1/5, 0, 0)", "equivalent_wavevectors": 4, "frequency_cm-1": 37, "speed_km_per_s": 5.6, "lifetime_ps": 40, "percent_of_heat": 4.4}, {"branch": 1, "at": "q = (1/5, 0, 0)", "equivalent_wavevectors": 4, "frequency_cm-1": 20, "speed_km_per_s": 3.0, "lifetime_ps": 110, "percent_of_heat": 3.6}, {"branch": 2, "at": "q = (1/5, 0, 0)", "equivalent_wavevectors": 4, "frequency_cm-1": 23, "speed_km_per_s": 3.6, "lifetime_ps": 78, "percent_of_heat": 3.6}, {"branch": 2, "at": "q = (1/5, 0, 1/9)", "equivalent_wavevectors": 8, "frequency_cm-1": 32, "speed_km_per_s": 3.3, "lifetime_ps": 45, "percent_of_heat": 3.3}, {"branch": 1, "at": "q = (1/5, 0, 1/9)", "equivalent_wavevectors": 8, "frequency_cm-1": 30, "speed_km_per_s": 3.0, "lifetime_ps": 45, "percent_of_heat": 2.7}, {"branch": 2, "at": "q = (0, 0, 1/9)", "equivalent_wavevectors": 2, "frequency_cm-1": 22, "speed_km_per_s": 3.1, "lifetime_ps": 110, "percent_of_heat": 2.1}], "heat_capacity_weighted_anharmonic_linewidth_percent_of_frequency": 0.7, "cubic_forces_at_classical_thermal_displacements_percent_of_harmonic": 13, "four_phonon_percent_of_heat_carrying_phonons_scattering": 3, "tunnelling_percent_of_conductivity": 2}, "structure": {"cell": {"a": 10.292, "c": 5.147}, "sites": [["Nb", "8g", 0.014, 0.143, 0.2356], ["Nb", "8g", 0.0822, 0.5968, 0.0124], ["Nb", "8g", 0.1926, 0.7165, 0.4961], ["Si", "8g", 0.0263, 0.2086, 0.7323]], "relaxed_in": "r²SCAN", "starting_structure": "a calculated one from the Materials Project"}, "ground_state": {"method": "r²SCAN", "program": "dft", "energy_above_hull_meV_per_atom": 47, "magnetic_order": "none"}, "notes_on_the_results": {"notes": ["Its phonons live so long that scattering by electrons, which is left out, may well dominate. So the conductivity may be several times too high, and fall too fast with temperature.", "The conductivity would be 3% higher without four-phonon scattering, and unchanged in the relaxation-time approximation.", "Our own correction for the longest sound waves, which phono3py's mesh samples poorly, gives 16% of the conductivity.", "Tunnelling isn't calculated again for the mean values without four-phonon scattering, with one isotope of each element and in grains, but is held at 0.15 W/(m K).", "By the fitted force constants, the lowest optical mode at Γ is 66 cm⁻¹, moving the atoms mostly perpendicular to c, with 84% of its kinetic energy on Nb (37% on Nb3 and 37% on Nb1) and 16% on Si; and the lowest mode of the waves that double the cell, at q = (1/2, 1/2, 0), is 46 cm⁻¹, moving the atoms mostly perpendicular to c, with 91% of its kinetic energy on Nb (39% on Nb3 and 36% on Nb2).", "A separate calculation of its harmonic spectrum, by frozen waves, found no imaginary mode at its own wavevectors.", "The remaining notes are on the crystal's structure and ground state.", "Another structure of this formula, a measured one (COD 2106741) in space group P4_2/n, lies 36 meV per atom below the crystal."]}, "run_times": {"this_property": ["Drawing of randomly displaced supercells: 2 s on 4 vCPUs (AMD EPYC).", "r²SCAN single point, 90 runs: from 27 s (48 atoms, 30 k-points) to 1.8 min (80 atoms, 32 k-points) on 16 vCPUs, summing to 93 min.", "phono3py and FourPhonon, phonon Boltzmann transport with three-phonon scattering and randomly sampled four-phonon processes, after a fit of force constants to given forces (16 atoms, 450 three-phonon q-points): 3.8 min on 16 vCPUs (AMD EPYC).", "Together these used 26 vCPU-hours."]}}